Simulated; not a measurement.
{"formula": "KBOF2", "space_group": "P2_1/c", "property": "band gap", "method": {"name": "HSE06, without phonons or spin–orbit coupling, but for the values that name the coupling", "program": "dft"}, "structure": {"cell": {"a": 9.732, "b": 6.919, "c": 15.077, "beta": 128.7}, "sites": [["K", "4e", 0.1039, 0.0928, 0.431], ["K", "4e", 0.2852, 0.5664, 0.5823], ["K", "4e", 0.347, 0.7163, 0.8527], ["B", "4e", 0.0844, 0.1476, 0.1762], ["B", "4e", 0.2859, 0.1079, 0.6913], ["B", "4e", 0.346, 0.2332, 0.8654], ["O", "4e", 0.1414, 0.2386, 0.6256], ["O", "4e", 0.1999, 0.1392, 0.2967], ["O", "4e", 0.3576, 0.0828, 0.8062], ["F", "4e", 0.051, 0.549, 0.6313], ["F", "4e", 0.0896, 0.7152, 0.3665], ["F", "4e", 0.2292, 0.5818, 0.1357], ["F", "4e", 0.3431, 0.1514, 0.9531], ["F", "4e", 0.421, 0.1662, 0.6827], ["F", "4e", 0.4902, 0.6547, 0.0692]], "relaxed_in": "r²SCAN", "starting_structure": "a measured one from the Crystallography Open Database"}, "values": {"band_gap_eV": 8.11, "gap_type": "direct", "valence_top_at": "Γ", "conduction_bottom_at": "Γ", "least_direct_gap_eV": 8.11, "band_gap_with_spin_orbit_eV": 8.11}, "ground_state": {"method": "r²SCAN", "program": "dft", "energy_above_hull_meV_per_atom": 0, "band_gap_eV": 6.92, "magnetic_order": "none"}, "notes_on_the_results": {"notes": ["Spin–orbit coupling doesn't change the gap in r²SCAN on this structure, and so is taken not to change HSE06's."], "on_the_method": {"known_error": "In our tests on 19 crystals other than halides to which it gave over 6 eV, HSE06 missed the measured gap, mostly an edge of absorption, by 0.65 eV on average, and was usually too narrow."}}, "run_times": {"this_property": ["HSE06 single point with band energies (60 atoms, 8 k-points, bands at 4 k-points): 38 s on 32 vCPUs (AMD EPYC).", "r²SCAN+SOC single point with band energies (60 atoms, 12 k-points, with a search for the band edges over many further k-points): 60 s on 16 vCPUs (AMD EPYC).", "Together these used 36 vCPU-minutes.", "Of these, the runs added for a study of the band edges with spin–orbit coupling (methods run: r²SCAN+SOC) used 16 vCPU-minutes.", "A calculation may also rest on runs that weren't added for it."]}}